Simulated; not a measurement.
{"formula": "C17H8Br2F4O2", "space_group": "P-1", "property": "electric field gradients and quadrupole couplings", "method": {"name": "r²SCAN+rVV10", "program": "dft", "known_error": "In our tests on 74 crystals, 83 quadrupole couplings of various elements lay typically 10% from the measured ones, and within 25% four times in five, though small ones can be far off."}, "notes": ["The gradients are for atoms at rest. Vzz is the tensor's principal value of largest size. A coupling is the size of eQVzz/h, for the isotope's tabulated quadrupole moment Q (Stone, IAEA, INDC(NDS)-0833, 2021). A site's number counts its element's sites in the structure's order.", "Our tests had no ²H. Where water or a CH₃, NH₃ or NH₄ group turns, a measured coupling is an average, and can be far smaller."], "caution": "The crystal's structure or ground state is in some doubt; see the notes after the results.", "structure": {"cell": {"a": 3.803, "b": 13.096, "c": 15.131, "alpha": 93.27, "beta": 97.17, "gamma": 93.41}, "sites": [["C", "2i", 0.011, 0.2411, 0.4176], ["C", "2i", 0.0193, 0.7317, 0.6705], ["C", "2i", 0.0873, 0.72, 0.4234], ["C", "2i", 0.0619, 0.1817, 0.601], ["C", "2i", 0.0677, 0.1568, 0.6955], ["C", "2i", 0.103, 0.6929, 0.517], ["C", "2i", 0.1654, 0.1446, 0.444], ["C", "2i", 0.1559, 0.6391, 0.693], ["C", "2i", 0.182, 0.1207, 0.538], ["C", "2i", 0.2373, 0.6002, 0.5402], ["C", "2i", 0.2618, 0.5726, 0.6277], ["C", "2i", 0.3405, 0.9298, 0.0499], ["C", "2i", 0.3515, 0.4362, 0.0569], ["C", "2i", 0.3776, 0.9039, 0.9615], ["C", "2i", 0.4267, 0.5394, 0.0836], ["C", "2i", 0.4223, 0.3973, 0.9742], ["C", "2i", 0.4612, 0.0262, 0.0891], ["H", "2i", 0.0665, 0.2172, 0.279], ["H", "2i", 0.2004, 0.844, 0.2855], ["H", "2i", 0.1724, 0.0825, 0.7066], ["H", "2i", 0.1771, 0.6183, 0.7617], ["H", "2i", 0.224, 0.2163, 0.74], ["H", "2i", 0.299, 0.0495, 0.5548], ["H", "2i", 0.3187, 0.5512, 0.4876], ["H", "2i", 0.3652, 0.5, 0.6453], ["O", "2i", 0.1983, 0.6637, 0.367], ["O", "2i", 0.2804, 0.0852, 0.3902], ["Br", "2i", 0.323, 0.5926, 0.194], ["Br", "2i", 0.3964, 0.0611, 0.2073], ["F", "2i", 0.182, 0.8616, 0.0965], ["F", "2i", 0.2052, 0.3729, 0.1101], ["F", "2i", 0.2517, 0.8118, 0.9256], ["F", "2i", 0.3371, 0.2989, 0.9505]], "relaxed_in": "r²SCAN+rVV10", "starting_structure": "a measured one from the Crystallography Open Database"}, "values": {"sites": {"C1": {"Vzz_1e21_V_per_m2": 2.53, "asymmetry": 0.35}, "C2": {"Vzz_1e21_V_per_m2": 3.56, "asymmetry": 0.1}, "C3": {"Vzz_1e21_V_per_m2": 4.65, "asymmetry": 0.22}, "C4": {"Vzz_1e21_V_per_m2": 3.96, "asymmetry": 0.36}, "C5": {"Vzz_1e21_V_per_m2": 0.95, "asymmetry": 0.65}, "C6": {"Vzz_1e21_V_per_m2": 2.51, "asymmetry": 0.38}, "C7": {"Vzz_1e21_V_per_m2": 4.61, "asymmetry": 0.22}, "C8": {"Vzz_1e21_V_per_m2": 3.49, "asymmetry": 0.04}, "C9": {"Vzz_1e21_V_per_m2": 3.09, "asymmetry": 0.39}, "C10": {"Vzz_1e21_V_per_m2": 3.51, "asymmetry": 0.07}, "C11": {"Vzz_1e21_V_per_m2": 3.5, "asymmetry": 0.02}, "C12": {"Vzz_1e21_V_per_m2": 3.9, "asymmetry": 0.53}, "C13": {"Vzz_1e21_V_per_m2": 3.99, "asymmetry": 0.51}, "C14": {"Vzz_1e21_V_per_m2": 3.89, "asymmetry": 0.53}, "C15": {"Vzz_1e21_V_per_m2": 2.12, "asymmetry": 0.77}, "C16": {"Vzz_1e21_V_per_m2": 3.83, "asymmetry": 0.55}, "C17": {"Vzz_1e21_V_per_m2": 2.14, "asymmetry": 0.76}, "H1": {"Vzz_1e21_V_per_m2": 2.87, "asymmetry": 0.04, "isotope": "2H", "quadrupole_coupling_size_MHz": 0.198, "highest_NQR_line_MHz": 0.151}, "H2": {"Vzz_1e21_V_per_m2": 2.8, "asymmetry": 0.04, "isotope": "2H", "quadrupole_coupling_size_MHz": 0.194, "highest_NQR_line_MHz": 0.147}, "H3": {"Vzz_1e21_V_per_m2": 2.81, "asymmetry": 0.04, "isotope": "2H", "quadrupole_coupling_size_MHz": 0.194, "highest_NQR_line_MHz": 0.147}, "H4": {"Vzz_1e21_V_per_m2": 2.88, "asymmetry": 0.05, "isotope": "2H", "quadrupole_coupling_size_MHz": 0.199, "highest_NQR_line_MHz": 0.152}, "H5": {"Vzz_1e21_V_per_m2": 2.74, "asymmetry": 0.03, "isotope": "2H", "quadrupole_coupling_size_MHz": 0.189, "highest_NQR_line_MHz": 0.143}, "H6": {"Vzz_1e21_V_per_m2": 2.72, "asymmetry": 0.06, "isotope": "2H", "quadrupole_coupling_size_MHz": 0.188, "highest_NQR_line_MHz": 0.143}, "H7": {"Vzz_1e21_V_per_m2": 2.89, "asymmetry": 0.04, "isotope": "2H", "quadrupole_coupling_size_MHz": 0.2, "highest_NQR_line_MHz": 0.152}, "H8": {"Vzz_1e21_V_per_m2": 2.82, "asymmetry": 0.06, "isotope": "2H", "quadrupole_coupling_size_MHz": 0.195, "highest_NQR_line_MHz": 0.149}, "O1": {"Vzz_1e21_V_per_m2": -18.4, "asymmetry": 0.28, "isotope": "17O", "quadrupole_coupling_size_MHz": 11.4, "highest_NQR_line_MHz": 3.37}, "O2": {"Vzz_1e21_V_per_m2": -18.1, "asymmetry": 0.25, "isotope": "17O", "quadrupole_coupling_size_MHz": 11.2, "highest_NQR_line_MHz": 3.32}, "Br1": {"Vzz_1e21_V_per_m2": 85.9, "asymmetry": 0.1, "Vzz_axis": "towards a neighbouring C", "isotope": "79Br", "quadrupole_coupling_size_MHz": 641, "highest_NQR_line_MHz": 321}, "Br2": {"Vzz_1e21_V_per_m2": 85.7, "asymmetry": 0.12, "Vzz_axis": "towards a neighbouring C", "isotope": "79Br", "quadrupole_coupling_size_MHz": 640, "highest_NQR_line_MHz": 321}, "F1": {"Vzz_1e21_V_per_m2": 28.8, "asymmetry": 0.16}, "F2": {"Vzz_1e21_V_per_m2": 28.8, "asymmetry": 0.16}, "F3": {"Vzz_1e21_V_per_m2": 28.9, "asymmetry": 0.15}, "F4": {"Vzz_1e21_V_per_m2": 28.9, "asymmetry": 0.15}}}, "ground_state": {"method": "r²SCAN+rVV10", "program": "dft", "energy_above_hull_meV_per_atom": 319, "magnetic_order": "none"}, "notes_on_the_results": {"notes": ["By Löwdin's projections, Br1's p orbital along the axis of Vzz holds 1.11 electrons, and the two across it 1.93 each on average; Br2's p orbital along the axis of Vzz holds 1.11 electrons, and the two across it 1.93 each on average. These counts move charge from anions to cations, so they compare only between sites with like neighbours, and to about 0.03 electron. In our tests such counts followed large changes of a gradient, but not always those of about 10%.", "The remaining notes are on the crystal's structure and ground state.", "In our tests on crystals of molecules, so narrow a gap in r²SCAN+rVV10 was typically 25 to 40% narrower than HSE06's, which may itself be too narrow."]}, "run_times": {"this_property": ["r²SCAN+rVV10 single point with electric field gradients (66 atoms, 56 k-points): 32 s on 16 vCPUs (AMD EPYC).", "r²SCAN+rVV10 single point (66 atoms, 56 k-points): 53 s on 16 vCPUs (AMD EPYC).", "Together these used 23 vCPU-minutes."]}}